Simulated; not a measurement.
{"formula": "KNa2Tl3I6", "space_group": "C2/m", "property": "relaxed structure and formation energy", "method": {"name": "r²SCAN+rVV10", "program": "our DFT code"}, "notes": ["A learned potential took the relaxation's first steps, and DFT finished it. No distortion of lower symmetry was looked for, except any that an order of spins or orbitals brings, so the crystal may be unstable against one.", "The values with spin–orbit coupling rest on a further run, with no atom moved. All the others leave it out. In our tests on six compounds, our DFT code and VASP differed by 0.01 eV per atom on average in the coupling's effect on the formation energy.", "The hull is built from a list of measured and predicted phases of these elements, in the same method. Most of those were relaxed by a learned potential and then loosely by DFT, which in a few left the potential's cell as it was.", "Without spin–orbit coupling, which lowers free atoms of Tl, Pb, Bi and Po, the cohesive energy is too high.", "A label such as Tl1 counts that element's sites, in the structure's order.", "The formation energy is relative to bcc K, bcc Na, hcp Tl and solid I₂.", "Our list of phases has no other structure of this formula, so none was compared.", "Without spin–orbit coupling, the gap in r²SCAN+rVV10 of a halide of Tl or Pb is typically about 10% too narrow.", "With spin–orbit coupling a gap in r²SCAN+rVV10 is usually too narrow, so it needn't be nearer the real one than the gap without."], "values": {"formation_energy_eV_per_atom": -1.112, "energy_above_hull_meV_per_atom": 23, "cohesive_energy_eV_per_atom": 2.69, "band_gap_eV": 3.15, "gap_is_direct": false, "least_direct_gap_eV": 3.2, "density_g_per_cm3": 5.16, "volume_Å3_per_atom": 39.15, "magnetic_order": "none", "formation_energy_with_spin_orbit_eV_per_atom": -1.062, "band_gap_with_spin_orbit_eV": 2.83, "least_direct_gap_with_spin_orbit_eV": 2.83, "dimensions_of_bonding": 3, "is_polar": false, "nearest_neighbours_Å": {"Na–I": 3.2, "K–I": 3.4, "Tl–I": 3.4}, "neighbours": {"K": "6 I (4 at 3.40 and 2 at 3.46 Å) [KI₆ octahedron, angles 85 to 95°]", "Na": "6 I at 3.20 to 3.29 Å [NaI₆ octahedron]", "Tl1": "6 I (4 at 3.42 and 2 at 3.51 Å) [TlI₆ octahedron, angles 83 to 97°]", "Tl2": "6 I at 3.40 to 3.57 Å [TlI₆ octahedron, angles 84 to 95°]", "I1": "2 Na at 3.29 Å, 3 Tl (1 at 3.40 and 2 at 3.54 Å) and 1 K at 3.46 Å", "I2": "3 Na (1 at 3.20 and 2 at 3.28 Å) and 3 Tl (2 at 3.50 and 1 at 3.51 Å)", "I3": "1 Na at 3.22 Å, 2 K at 3.40 Å and 3 Tl (2 at 3.42 and 1 at 3.57 Å)"}, "lowest_mixture_of_other_formulas": [{"formula": "TlI", "space_group": "Cmcm", "share_of_atoms": 0.5, "formation_energy_eV_per_atom": -0.724, "structure_is_from": "the Materials Project"}, {"formula": "NaI", "space_group": "Fm-3m", "share_of_atoms": 0.333, "formation_energy_eV_per_atom": -1.472, "structure_is_from": "the Materials Project"}, {"formula": "KI", "space_group": "Fm-3m", "share_of_atoms": 0.167, "formation_energy_eV_per_atom": -1.693, "structure_is_from": "the Materials Project"}], "energy_above_that_mixture_meV_per_atom": 23}, "structure": {"cell": {"a": 21.007, "b": 4.759, "c": 9.71, "beta": 104.53}, "sites": [["K", "2a", 0, 0, 0], ["Na", "4i", 0.3296, 0, 0.6636], ["Tl", "2c", 0, 0, 0.5], ["Tl", "4i", 0.3369, 0, 0.1713], ["I", "4i", 0.17, 0, 0.102], ["I", "4i", 0.1723, 0, 0.5696], ["I", "4i", 0.4878, 0, 0.7451]], "relaxed_in": "r²SCAN+rVV10", "before_relaxation": {"source": "a calculated one from the Alexandria database", "space_group": "C2/m", "cell": {"a": 21.363, "b": 4.877, "c": 9.872, "beta": 103.95}, "sites": [["K", "2a", 0, 0, 0], ["Na", "4i", 0.3299, 0, 0.6637], ["Tl", "2c", 0, 0, 0.5], ["Tl", "4i", 0.3351, 0, 0.1714], ["I", "4i", 0.1699, 0, 0.1019], ["I", "4i", 0.1725, 0, 0.5703], ["I", "4i", 0.4885, 0, 0.7446]]}}, "repeats": [{"of": "relaxation and ground state", "report": ["VASP relaxed KNa₂Tl₃I₆ again in r²SCAN+rVV10, from our DFT code's structure but with its own starting spins, with VASP's own PAW files and energies of the elements. Our DFT code's values are in brackets.", "It has space group C2/m, with a = 21.020 Å (21.007 Å), b = 4.763 Å (4.759 Å), c = 9.718 Å (9.710 Å), β = 104.52° (104.53°), and no atom shifted by more than 0.006 Å within the cell.", "Formation energy: −1.117 eV per atom (−1.112).", "Volume: 39.24 Å³ per atom (39.15).", "Gap: 3.15 eV (3.15)."], "run_times": {"this_calculation": ["The learned potential PET-OMat, finite-difference Hessian to precondition DFT's relaxation, 2 runs (12 atoms): 10 to 12 s each on 4 vCPUs (Intel Xeon)."]}}], "notes_on_the_results": {"notes": ["Through its 6 I, Na shares edges with 4 Na and 6 Tl, and corners with 6 Tl. Through its 6 I, Tl1 shares edges with 4 Na and 6 Tl, and corners with 2 Na. Through its 6 I, Tl2 shares edges with 4 Na and 6 Tl, and corners with 5 Na. That count leaves out K.", "No moments survive from a start with parallel spins.", "The band gap is indirect, from the zone-boundary point k = (1, 0, −0.5) to the zone-boundary point k = (0.5, 0.5, 0). The least direct gap lies at the zone-boundary point k = (1, 0, −0.5). Here k is in the reciprocal axes of the conventional cell."], "on_the_method": {"known_error": "On compounds with a large volume per atom in our tests, it missed measured formation enthalpies by 0.06 eV per atom and volumes by 1.7% on average. Its competing phases and elements may have used any of our builds. Put on one zero, their energies agreed within 0.13 meV per atom in nine of ten, but about one magnetic run in fifty ended in another state."}}, "run_times": {"relaxation_and_ground_state": ["The learned potential PET-MAD, first guess at the structure, which DFT may not use (12 atoms): 11 s on 4 vCPUs (Intel Xeon).", "Our DFT code, r²SCAN+rVV10 single point, 2 runs (12 atoms): 7 s (15 k-points) and 13 s (24 k-points, spin-polarised) on 4 vCPUs (Intel Xeon).", "Our DFT code, r²SCAN+rVV10 relaxation, 2 runs (12 atoms): 15 s (24 k-points, 6 steps) and 16 s (96 k-points, 2 steps) on 16 vCPUs (Intel Xeon).", "Our DFT code, r²SCAN+rVV10 single point with band energies, 2 runs (12 atoms, 24 k-points): 11 s (bands at 41 k-points) and 12 s (bands at 75 k-points) on 16 vCPUs (Intel Xeon).", "Our DFT code, r²SCAN+rVV10+SOC single point with band energies, 2 runs (12 atoms, 15 k-points): 15 s (bands at 10 k-points) and 19 s (with a search for the band edges over many further k-points) on 16 vCPUs (Intel Xeon).", "Together these used 26 vCPU-minutes."]}}